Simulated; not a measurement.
{"formula": "Mn4CrF10", "space_group": "R-3m", "property": "relaxed structure and formation energy", "method": {"name": "r²SCAN+U (U = 1.7 eV on Mn and 1 eV on Cr)", "program": "dft", "known_error": "On oxides and halides with a U in our tests, it missed measured formation enthalpies by 0.03 eV per atom and volumes by 1% on average. Its competing phases and elements may have used any of our builds. Put on one zero, their energies agreed within 0.13 meV per atom in nine of ten, but about one magnetic run in fifty ended in another state."}, "notes": ["A learned potential took the relaxation's first steps, and DFT finished it. No distortion of lower symmetry was looked for, except any that an order of spins or orbitals brings, so the crystal may be unstable against one.", "The hull is built from a list of measured and predicted phases of these elements, in the same method. Most of those were relaxed by a learned potential and then loosely by DFT, which in a few left the potential's cell as it was.", "The energies of the metals with a U, and of O₂, F₂ and Cl₂, each have a shift that is fitted to measured formation enthalpies.", "In our tests on fluorides of Cr and Co, the method favoured the metal's higher valence by about 0.2 eV per metal atom, which bears on the energy above the hull.", "A label such as Mn1 counts that element's sites, in the structure's order.", "The formation energy is relative to Mn's fitted energy, Cr's fitted energy and F₂'s fitted energy.", "Our list of phases has no other structure of this formula, so none was compared.", "Its gap is called direct or indirect in the zone of the magnetic cell, which is twice as large as the crystal's primitive cell and folds its bands.", "In our tests on five chlorides and bromides, the gap in r²SCAN with a U was up to 1.5 eV too narrow. We have tested no fluoride, whose gap may be several eV too narrow.", "r²SCAN+U can choose the wrong magnetic order, or give one to a crystal that really has none."], "caution": "Some of these results are doubtful; see the notes after them.", "values": {"formation_energy_eV_per_atom": -2.842, "energy_above_hull_meV_per_atom": 62, "band_gap_eV": 1.5, "gap_is_direct": true, "least_direct_gap_eV": 1.5, "density_g_per_cm3": 4.42, "volume_Å3_per_atom": 11.57, "magnetic_order": "antiferromagnetic", "kind_of_order_is_decided_in_this_method": true, "net_moment_μB_per_formula_unit": 0.0, "dimensions_of_bonding": 3, "is_polar": false, "nearest_neighbours_Å": {"Cr–F": 2.05, "Mn–F": 2.1}, "neighbours": {"Mn1 and Mn2": "8 F at 2.10 to 2.29 Å [MnF₈ cube]", "Cr": "8 F (2 at 2.05 and 6 at 2.27 Å) [CrF₈ cube]", "F1": "1 Cr at 2.05 Å and 3 Mn at 2.29 Å", "F2, F3 and F5": "4 Mn at 2.18 to 2.28 Å", "F4": "1 Mn at 2.10 Å and 3 Cr at 2.27 Å"}, "shortest_distances_of_other_pairs_Å": {"Mn–Cr": 3.54, "Mn–Mn": 3.61, "Cr–Cr": 3.75}, "lowest_mixture_of_other_formulas": [{"formula": "MnF2", "space_group": "P4_2/mnm", "share_of_atoms": 0.8, "formation_energy_eV_per_atom": -2.953, "structure_is_from": "the Materials Project"}, {"formula": "CrF3", "space_group": "R-3c", "share_of_atoms": 0.178, "formation_energy_eV_per_atom": -3.044, "structure_is_from": "the Materials Project"}, {"formula": "Cr", "share_of_atoms": 0.022}], "energy_above_that_mixture_meV_per_atom": 62}, "structure": {"cell": {"a": 3.746, "c": 42.846}, "sites": [["Mn", "6c", 0, 0, 0.2004], ["Mn", "6c", 0, 0, 0.3987], ["Cr", "3a", 0, 0, 0], ["F", "6c", 0, 0, 0.0479], ["F", "6c", 0, 0, 0.1495], ["F", "6c", 0, 0, 0.2514], ["F", "6c", 0, 0, 0.3496], ["F", "6c", 0, 0, 0.4496]], "relaxed_in": "r²SCAN+U (U = 1.7 eV on Mn and 1 eV on Cr)", "before_relaxation": {"source": "a calculated one from the Alexandria database", "space_group": "R-3m", "cell": {"a": 3.795, "c": 43.588}, "sites": [["Mn", "6c", 0, 0, 0.2004], ["Mn", "6c", 0, 0, 0.3989], ["Cr", "3a", 0, 0, 0], ["F", "6c", 0, 0, 0.0482], ["F", "6c", 0, 0, 0.1496], ["F", "6c", 0, 0, 0.2512], ["F", "6c", 0, 0, 0.3499], ["F", "6c", 0, 0, 0.4497]]}}, "notes_on_the_results": {"notes": ["Through its 8 F, Mn1 shares edges with 12 Mn. Through its 8 F, Mn2 shares edges with 9 Mn and 3 Cr. Through its 8 F, Cr shares edges with 6 Mn and 6 Cr.", "The lowest calculated mixture of competing phases rests on the fitted energy of Cr, with which that metal's compounds are usually off by 0.1 eV for each of its atoms, and seldom by over 0.3. Alloys and other metal-rich compounds of Cr are left out in r²SCAN+U, and one of them might lower the mixture.", "In its magnetic order, a distortion strains the crystal by up to 0.5% and shifts atoms by up to 0.01 Å, which is averaged out in the structure that is given. Before that averaging, Cr has 8 F (2 at 2.05, 4 at 2.26 and 2 at 2.29 Å).", "Occupations of the d shells' natural orbitals, out of 1 for each spin, with U = 1 eV on Cr and 1.7 eV on Mn: Mn1, majority 1.00 × 5 and minority 0.06, 0.05 × 2, 0.02 × 2; Mn2, majority 1.00 × 4, 0.99 and minority 0.06, 0.05 × 2, 0.02 × 2; Cr, majority 0.99 × 3, 0.98, 0.14 and minority 0.10, 0.06 × 2, 0.03 × 2.", "The electrons with a U may settle in several states, and this is the lowest that a search found in this cell."]}, "run_times": {"relaxation_and_ground_state": ["The learned potential PET-OMat, first guess at the structure, which DFT may not use (15 atoms): 8 s on 4 vCPUs (Intel Xeon).", "r²SCAN+U single point, 15 runs (spin-polarised): from 10 s (15 atoms, 64 k-points) to 28 s (15 atoms, 256 k-points) on 4 vCPUs (AMD EPYC), summing to 4.5 min.", "r²SCAN+U single point, 15 runs (spin-polarised): from 5 s (30 atoms, 64 k-points, light settings) to 25 s (30 atoms, 196 k-points) on 16 vCPUs (AMD EPYC), summing to 3.1 min.", "r²SCAN+U search for the lowest filling of the orbitals, 2 runs (spin-polarised, light settings): 36 s (30 atoms, 15 k-points) and 51 s (15 atoms, 16 k-points) on 4 vCPUs (AMD EPYC).", "r²SCAN+U relaxation, 2 runs (spin-polarised, 6 steps): 13 s (15 atoms, 128 k-points) and 76 s (30 atoms, 196 k-points) on 16 vCPUs (AMD EPYC).", "r²SCAN+U single point with band energies, 2 runs (30 atoms, 196 k-points, spin-polarised): 35 s (bands at 21 k-points) and 42 s (bands at 73 k-points) on 16 vCPUs (AMD EPYC).", "Together these used 2.0 vCPU-hours."]}}